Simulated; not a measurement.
{"formula": "Sc3AuAl3Sn2", "space_group": "P-62m", "property": "optical response and colour of a metal", "method": {"name": "r²SCAN", "program": "dft", "known_error": "In our tests on 21 metals, its reflectance near 633 nm missed the measured one by 4 percentage points in the median, but by 19 to 28 in copper, TiN and AuAl₂, and in an earlier test by 38 in VN."}, "notes": ["The spectrum is that of independent particles, without local fields or spin–orbit coupling. The free electrons' damping isn't calculated, but taken as 0.1 eV. The transitions between bands are smeared by 0.1 eV, and their lifetimes, which would smooth peaks and dips, are left out.", "A reflectance is a flat surface's at normal incidence, and the colour is that of its mirror reflection in daylight. They and ε are means over polarisations. The film is free-standing and has that mean ε, and the sunlight is AM1.5G. The sphere is far smaller than the wavelength, and a value for a range is a mean over photon energy. The dip is the lowest clear local minimum from 390 to 750 nm, and its place is only rough.", "The lowest plasmon is taken as the first energy at which ε₁ rises through zero with an ε₂ under 2, or under 5 if that zero is sharp. The strongest peak of energy loss can lie far higher. Over 8 eV ε₁ often grazes zero, so the plasmon can be many eV wide, and another zero could have counted. Its energy hasn't been tested against measurement."], "structure": {"cell": {"a": 7.08, "c": 4.15}, "sites": [["Sc", "3f", 0.3986, 0, 0], ["Au", "1a", 0, 0, 0], ["Al", "3g", 0.7675, 0, 0.5], ["Sn", "2d", "1/3", "2/3", 0.5]], "relaxed_in": "r²SCAN", "starting_structure": "a calculated one from the Alexandria database"}, "values": {"unscreened_plasma_energy_of_free_electrons_eV": 3.57, "least_unscreened_plasma_energy_over_polarisations_eV": 2.69, "polarisation_of_plasmon_and_onset": "across c", "lowest_plasmon_eV": 14.63, "interband_onset_eV": null, "reflectance_percent": {"450 nm": 48, "550 nm": 48, "633 nm": 54, "650 nm": 55}, "permittivity_at_633_nm": {"ε1": 0.93, "ε2": 22}, "dip_in_reflectance": {"wavelength_nm": 420, "reflectance_percent": 46}, "interband_ε2": {"0.5 eV": 27, "0.75 eV": 20, "1 eV": 25, "1.25 eV": 26, "1.5 eV": 27, "2 eV": 20, "3 eV": 16, "5 eV": 9.7}, "colour_CIELAB": {"L*": 76, "a*": 3, "b*": 2, "C*": 3}, "sunlight_absorbed_by_an_opaque_piece_percent": 46, "daylight_through_a_10_nm_film_percent": 25, "width_of_hyperbolic_range_eV": 0.0, "absorption_of_a_small_sphere_in_water_um2_per_um3": {"400 to 700 nm": 13, "700 to 1350 nm": 4.6}, "mean_interband_ε2_from_800_to_2500_nm": 25}, "ground_state": {"method": "r²SCAN", "program": "dft", "energy_above_hull_meV_per_atom": 59, "magnetic_order": "none"}, "notes_on_the_results": {"notes": ["The free electrons' plasma energy is 3.57 eV (3.9 across c and 2.7 along c). The plasmon is given for light polarised across c, where the crystal conducts best. That polarisation's ε₁ first rises through zero at 0.78 eV, but with an ε₂ of 23 that is too damped to count as a plasmon. The lowest zero that is sharp, or has little loss, is the plasmon at 14.63 eV.", "Up to 8 eV, the mean ε₂ of the transitions between bands has a local peak of 29 at 1.4 eV. For light polarised across c, the ε₂ of the transitions between bands is already over 1 at 0.3 eV, the lowest energy that is looked at, so no onset is given. A clear window, in which it stays under 1 just above the plasmon, is looked for only where the plasmon lies under 5 eV.", "At 633 nm, depending on the polarisation, it reflects 55% across c and 53% along c, a contrast of 2 points.", "The absorption of a small sphere of it in water has no strong, clear peak between 0.5 and 5 eV, but rises to 55 μm² per μm³ by 5 eV. The sphere's plasmon needs ε₁ near −3.5 and a small ε₂.", "From 0.50 eV to 0.78 eV, ε₁ is negative for one polarisation and positive for another, and that is the widest of several such stretches. But to count as hyperbolic it has to be larger in size than ε₂ in both, and no such range is 0.05 eV wide. Within that stretch it comes nearest at 0.71 eV, where ε is −7.9 + 23i across c and 8.1 + 24i along c."]}, "run_times": {"this_property": ["r²SCAN single point with independent-particle optics (9 atoms, 396 k-points, 114 bands, k·p interpolation between the k-points): 86 s on 4 vCPUs (AMD EPYC)."]}}